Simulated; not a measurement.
{"formula": "HfZrFe2", "space_group": "Fm-3m", "property": "orbital make-up of the electronic states", "method": {"name": "r²SCAN, with Löwdin's projections of the states", "program": "our DFT code", "known_error": "In our tests on 61 crystals, our DFT code and VASP agreed within 0.05 eV on a centre and 1 point on a share nine times in ten, but another choice of orbitals often changes a share by 10 to 60% of itself, and typically moves a centre by 0.1 eV, or by 0.3 for an early metal's d and 0.7 for a metal's p."}, "notes": ["Our DFT code projects the states on free atoms' orbitals, made orthogonal by Löwdin's method, and our own script averages over energy, so counts and shares are approximate.", "A shell's centre is the mean energy of the middle 80% of its filled states, over all its element's atoms, and its marks are the means around their 10% and 90% points. Its count includes its share of the bonds, so a formally empty shell has one too.", "Energies are from the Fermi level, and states are counted down to −12 eV, or −17 for Hf 5d and Zr 4d. A shell may have gaps between its marks, so its centre is a mean and needn't be a level. Weight in a distant band can pull a mark far out, and the centre too.", "Densities of states are of both spins, and are converged to about 5%, except beside narrow peaks and in dips. Those at the Fermi level are averaged over about 0.1 eV, so beside a steep edge they take in its tail.", "The rest of the states lies in shells that aren't named, such as most elements' outer s, or in no orbital, as between the atoms. Most metals' empty p shells aren't projected on, so their neighbours' counts and shares take in part of that weight.", "These states are calculated without spin–orbit coupling, which would split Hf 5d.", "The remaining notes are on the crystal's structure and ground state.", "r²SCAN puts the magnetic metals Cr, Fe and Co too low in energy beside many of their compounds, so one that has been made can seem unstable, most of all where that element is among its competing phases.", "r²SCAN can give a metal moments that are too large, or that the real one lacks, and can choose the wrong order."], "caution": "The crystal's structure or ground state is in some doubt; see the notes after the results.", "values": {"filled_shells": {"Hf 5d": {"electrons_per_atom": 3.1, "centre_eV": -2.16, "lower_mark_eV": -3.8, "upper_mark_eV": -0.8}, "Zr 4d": {"electrons_per_atom": 3.2, "centre_eV": -2.21, "lower_mark_eV": -3.9, "upper_mark_eV": -0.8}, "Fe 3d": {"electrons_per_atom": 6.9, "centre_eV": -1.51, "lower_mark_eV": -2.9, "upper_mark_eV": -0.5}}, "states_at_the_fermi_level_per_eV_per_atom": 0.37, "mean_states_per_eV_per_atom_in_ranges_from_the_fermi_level": {"−1.5 to 0 eV": 1.7, "−0.3 to 0 eV": 0.47, "0 to 0.3 eV": 0.37, "0 to 1.5 eV": 0.67}, "shares_at_the_fermi_level_percent": {"Fe 3d": 45, "Zr 4d": 18, "Hf 5d": 17, "the rest": 21}, "states_at_the_fermi_level_per_eV_per_atom_of_its_element": {"Hf 5d": 0.25, "Zr 4d": 0.26, "Fe 3d": 0.33}}, "structure": {"cell": {"a": 6.319}, "sites": [["Hf", "4a", 0, 0, 0], ["Zr", "4b", 0.5, 0.5, 0.5], ["Fe", "8c", 0.25, 0.25, 0.25]], "relaxed_in": "r²SCAN", "starting_structure": "a calculated one from the Materials Project"}, "ground_state": {"method": "r²SCAN", "program": "our DFT code", "energy_above_hull_meV_per_atom": 117, "magnetic_order": "antiferromagnetic"}, "notes_on_the_results": {"notes": ["Within 1.5 eV of the Fermi level the density of states, per eV and atom and averaged over about 0.1 eV, is highest (2.86) at −1.20 eV. It stays above half of that from −1.98 to −0.48 eV, which reaches beyond those 1.5 eV. Within 1.5 eV of the Fermi level it is lowest (0.37) at +0.20 eV.", "The remaining notes are on the crystal's structure and ground state.", "In its magnetic order, a distortion strains the crystal by up to 1.0%, which is averaged out in the structure that is given."]}, "run_times": {"this_property": ["Our DFT code, r²SCAN single point with density of states (8 atoms, 384 k-points, 2,475-point k-mesh for the density of states, spin-polarised): 33 s on 16 vCPUs (AMD EPYC)."]}}